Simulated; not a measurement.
{"material": "amorphous SiO₂/largely crystalline HfO₂ with an oxide layer of 75% Pb and 25% Th", "family": "dipole layers between amorphous silica and largely crystalline hafnia", "design": {"dopant": "Pb", "codopant": "Th", "share": 25}, "added_cations_1e14_per_cm2": {"Pb": 5.44, "Th": 1.81}, "method": "Learned potentials made this structure. NEP89 quenched the two films, and PET-MAD relaxed them, and then, with every mass set to 25 u, melted the middle of the stack at 5000 K, held it at 3200 K for 4.5 ps, cooled it to 1400 K in 9 ps and then to 100 K, and relaxed it. r²SCAN at 500 eV (PAW, Γ point, dipole correction) then relaxed it for up to 12 steps, towards 0.12 eV/Å. Atoms tagged 0 stayed where the potentials put them, and those tagged 2 moved as one body. The undoped stacks' and crystalline oxides' values were calculated beforehand in the DFT code, with the same PAW files. A threshold shift is the vacuum step of a blank, which is the same stack with a layer of HfO₂, less this stack's.", "check_against_measurements": "This method missed its check: for six elements, differences between mean shifts were 0.32 V off, where 0.25 was allowed and predicting no change gives 0.44. That supports a large change's direction, and not its size. The other quantities are unchecked. No measured shift was compared for Pb. No measured shift was compared for Th.", "limits": "There is no silicon channel, gate metal or fixed charge, and the layer was put at the interface by hand. The potentials have no explicit long-range electrostatics. PET-MAD's energies favour large dipoles more than r²SCAN's do, so it probably exaggerates differences between layers. The slab's free faces can set its gap. The melt's height is fixed by an assumed volume for each oxide, which the added thickness mostly repeats.", "note": "This is one small glass. Its step scatters from glass to glass by 0.6 to 1.2 V, depending on the layer, so only the mean of many is a prediction. A state's shares are as the DFT code divides it among the atoms, and another division would give other shares.", "zero_of_the_shifts": "The blank only adds HfO₂ to HfO₂, which should shift nothing, yet its vacuum step lies 0.26 ± 0.05 V from that of the stack with no layer, for an unknown cause. So the zero of these shifts is unsure by about that much, and those from the blank were mostly more negative than the measured ones.", "threshold_shift_of_all_cells_V": {"mean": -0.705, "standard_error": 0.078, "cells": 128, "mean_from_the_stack_with_no_layer": -0.44}, "r2SCAN": {"vacuum_step_hafnia_less_silica_eV": -1.188, "slab_gap_eV": 3.422, "highest_filled_state_shares": {"O": 0.94, "Si": 0.0, "Hf": 0.03, "Pb": 0.02, "Th": 0.01}, "lowest_empty_state_shares": {"O": 0.38, "Si": 0.0, "Hf": 0.05, "Pb": 0.55, "Th": 0.02}, "threshold_shift_V": -0.371, "largest_force_left_eV_per_angstrom": 0.462, "dopants": {"Pb": {"effective_coordination_number": 3.31, "oxygen_bond_angstrom": 2.362, "share_of_its_oxygens_on_Si": 0.35, "share_of_its_oxygens_on_Hf": 0.65}, "Th": {"effective_coordination_number": 5.88, "oxygen_bond_angstrom": 2.345, "share_of_its_oxygens_on_Si": 0.17, "share_of_its_oxygens_on_Hf": 0.83}}, "Si_O_Si_bridges": 46, "oxygens_on_one_Si": 5, "O_O_bonds": 0}, "structure_from_the_learned_potentials": {"cell_angstrom": [10.5, 10.5, 30.0], "elements": "O O Si O O O O Si Si O O Si O O O Si O O Si Si Si O O Si O O O Si O O Si Si O O O O O Si Si O O O Si Si O O Si O O Si O O O O O O O O O Si O Si Si O O O O Si Si O O Si O Hf O Hf O Hf Hf O O Hf Hf O O O O Hf O O O O O O O Hf O Hf O Hf O Hf O O Hf O O Hf O O O Hf O Hf O O O O O Hf O O O Hf O O O O Hf Hf O Hf Hf Hf O O O Hf O O O O O Hf Pb Pb O O Pb O O Pb Pb O O O O Th Pb O O Th", "tags": "011101000101001110010010000011001100010010101110111010100001101011110111112211121121222211222112111112122111222222221111121112121221121222211222111111111111111111", "positions_angstrom": [[2.293, 9.936, 7.363], [8.172, 0.211, 9.904], [5.728, 8.155, 11.934], [3.592, 4.569, 11.262], [10.026, 10.475, 7.568], [8.887, 6.592, 11.82], [7.614, 9.796, 6.26], [3.198, 8.731, 6.769], [0.568, 2.601, 8.836], [4.402, 0.558, 13.149], [9.346, 1.275, 5.472], [3.753, 10.248, 11.89], [1.461, 1.271, 8.844], [9.196, 4.045, 5.603], [8.097, 2.518, 11.566], [6.888, 6.43, 9.807], [6.443, 9.376, 11.13], [6.15, 9.936, 8.415], [1.002, 10.329, 8.263], [6.916, 3.658, 11.322], [3.392, 6.002, 7.645], [3.493, 7.612, 7.922], [0.411, 1.756, 16.414], [0.441, 7.893, 5.969], [5.853, 1.203, 6.454], [0.282, 7.858, 7.61], [1.754, 5.787, 7.712], [6.083, 5.442, 6.911], [7.692, 7.888, 9.484], [4.424, 0.357, 10.545], [0.398, 6.431, 8.421], [9.341, 2.633, 6.392], [7.321, 4.851, 10.267], [3.553, 2.49, 9.645], [2.081, 8.043, 5.697], [0.166, 2.857, 7.294], [4.703, 9.292, 6.287], [3.056, 3.993, 9.821], [6.062, 10.117, 6.799], [10.09, 9.16, 5.387], [2.802, 1.498, 14.976], [6.029, 2.026, 8.914], [4.488, 4.559, 12.657], [9.2, 10.286, 6.163], [0.833, 9.519, 9.672], [1.445, 3.815, 9.551], [0.696, 9.872, 11.246], [9.614, 5.577, 7.825], [10.108, 0.578, 11.583], [4.205, 1.784, 14.203], [9.726, 2.388, 9.687], [6.267, 6.156, 8.354], [6.433, 7.892, 13.343], [4.55, 5.86, 6.444], [2.135, 10.355, 11.876], [10.116, 6.56, 5.457], [7.469, 5.895, 6.137], [5.995, 3.833, 6.915], [8.076, 2.392, 7.372], [4.919, 1.807, 10.048], [4.168, 8.682, 12.082], [9.087, 5.544, 6.248], [8.98, 1.392, 10.699], [3.85, 4.76, 8.615], [0.267, 8.474, 11.937], [0.906, 6.004, 12.565], [5.789, 6.852, 10.94], [10.463, 6.871, 11.586], [6.465, 2.39, 7.397], [6.209, 4.531, 12.572], [0.366, 6.592, 10.005], [7.141, 9.452, 9.669], [2.933, 1.676, 20.512], [8.297, 8.806, 20.552], [4.619, 0.514, 22.603], [8.111, 1.776, 24.182], [1.272, 4.715, 18.794], [4.472, 5.706, 20.415], [2.627, 3.248, 19.271], [6.357, 2.927, 24.611], [9.981, 9.932, 20.86], [8.052, 5.627, 17.172], [9.857, 4.361, 23.08], [7.652, 4.253, 18.719], [4.618, 5.764, 22.598], [9.864, 0.485, 24.556], [1.108, 0.519, 22.599], [4.613, 7.023, 24.179], [9.694, 4.252, 16.702], [6.457, 4.567, 16.392], [9.866, 8.176, 24.609], [8.114, 8.492, 22.796], [4.616, 8.49, 22.791], [4.316, 4.496, 18.727], [9.882, 4.584, 20.973], [4.612, 1.776, 24.182], [8.133, 9.249, 18.608], [0.687, 6.089, 20.403], [1.808, 5.23, 15.757], [8.125, 5.518, 20.389], [6.682, 7.148, 17.111], [1.108, 1.776, 24.181], [9.616, 7.261, 20.87], [1.108, 3.243, 22.789], [1.11, 7.027, 24.176], [5.793, 1.886, 19.785], [4.128, 5.816, 13.566], [0.566, 5.776, 17.191], [6.368, 0.485, 24.554], [4.611, 3.238, 22.787], [2.86, 5.734, 24.541], [9.864, 9.613, 23.083], [8.107, 5.769, 22.599], [2.859, 4.357, 23.077], [8.108, 3.242, 22.791], [1.102, 5.767, 22.596], [4.444, 9.83, 18.917], [6.254, 4.792, 20.948], [2.616, 6.874, 20.524], [9.77, 2.524, 17.721], [3.097, 8.509, 17.024], [2.861, 8.174, 24.607], [7.088, 7.239, 19.961], [4.693, 0.511, 20.542], [1.049, 7.38, 18.514], [6.362, 5.734, 24.555], [2.808, 9.647, 20.928], [6.361, 8.175, 24.613], [6.159, 8.579, 18.407], [6.367, 9.609, 23.085], [8.119, 0.518, 22.6], [2.825, 8.37, 19.147], [1.202, 0.492, 20.407], [6.36, 4.36, 23.082], [0.59, 2.115, 19.286], [9.859, 2.928, 24.609], [2.861, 0.484, 24.549], [8.113, 7.024, 24.183], [2.86, 2.925, 24.607], [6.376, 9.671, 20.885], [8.005, 1.701, 17.241], [1.113, 8.493, 22.785], [9.858, 5.735, 24.551], [2.864, 9.609, 23.082], [10.115, 8.936, 17.403], [4.615, 6.043, 16.572], [4.618, 7.238, 18.982], [2.977, 4.378, 20.936], [1.108, 3.094, 14.734], [1.657, 10.091, 18.638], [9.59, 6.889, 16.294], [7.202, 0.314, 15.447], [2.264, 6.962, 13.976], [9.358, 6.004, 18.716], [3.595, 2.12, 17.846], [4.059, 3.213, 13.486], [5.82, 9.902, 16.841], [3.451, 0.129, 16.838], [7.822, 6.258, 13.673], [5.62, 2.671, 11.213], [5.343, 1.658, 15.378], [5.995, 2.864, 17.856]]}, "structure_after_r2SCAN": {"cell_angstrom": [10.5, 10.5, 30.0], "elements": "O O Si O O O O Si Si O O Si O O O Si O O Si Si Si O O Si O O O Si O O Si Si O O O O O Si Si O O O Si Si O O Si O O Si O O O O O O O O O Si O Si Si O O O O Si Si O O Si O Hf O Hf O Hf Hf O O Hf Hf O O O O Hf O O O O O O O Hf O Hf O Hf O Hf O O Hf O O Hf O O O Hf O Hf O O O O O Hf O O O Hf O O O O Hf Hf O Hf Hf Hf O O O Hf O O O O O Hf Pb Pb O O Pb O O Pb Pb O O O O Th Pb O O Th", "tags": "011101000101001110010010000011001100010010101110111010100001101011110111112211121121222211222112111112122111222222221111121112121221121222211222111111111111111111", "positions_angstrom": [[2.293, 9.936, 7.363], [8.181, 0.19, 9.84], [5.689, 8.126, 11.824], [3.478, 4.479, 11.229], [10.026, 10.475, 7.568], [8.419, 6.46, 11.097], [7.614, 9.796, 6.26], [3.198, 8.731, 6.769], [0.568, 2.601, 8.836], [4.17, 0.45, 12.957], [9.346, 1.275, 5.472], [3.582, 10.073, 11.721], [1.461, 1.271, 8.844], [9.196, 4.045, 5.603], [7.982, 2.421, 11.531], [7.012, 6.371, 9.852], [6.406, 9.379, 11.065], [6.15, 9.936, 8.415], [1.002, 10.329, 8.263], [6.711, 3.46, 11.256], [3.392, 6.002, 7.645], [3.493, 7.612, 7.922], [-0.188, 1.52, 16.105], [0.441, 7.893, 5.969], [5.853, 1.203, 6.454], [0.282, 7.858, 7.61], [1.754, 5.787, 7.712], [6.083, 5.442, 6.911], [7.677, 7.93, 9.326], [4.189, 0.215, 10.355], [0.398, 6.431, 8.421], [9.341, 2.633, 6.392], [7.046, 4.611, 10.182], [3.553, 2.455, 9.506], [2.081, 8.043, 5.697], [0.166, 2.857, 7.294], [4.703, 9.292, 6.287], [3.048, 3.939, 9.756], [6.062, 10.117, 6.799], [10.09, 9.16, 5.387], [2.291, 1.244, 14.596], [6.029, 2.026, 8.914], [4.305, 4.407, 12.642], [9.2, 10.286, 6.163], [0.767, 9.476, 9.621], [1.435, 3.805, 9.529], [0.498, 9.767, 11.18], [9.614, 5.577, 7.825], [10.054, 0.563, 11.552], [3.778, 1.596, 14.04], [9.729, 2.396, 9.704], [6.267, 6.156, 8.354], [6.396, 7.876, 13.248], [4.55, 5.86, 6.444], [1.959, 10.046, 11.846], [10.116, 6.56, 5.457], [7.469, 5.895, 6.137], [5.995, 3.833, 6.915], [8.076, 2.392, 7.372], [4.839, 1.654, 9.954], [4.11, 8.558, 11.941], [9.087, 5.544, 6.248], [8.925, 1.38, 10.655], [3.85, 4.76, 8.615], [-0.212, 8.424, 11.75], [-0.023, 5.953, 12.602], [5.788, 6.815, 10.876], [10.01, 6.84, 11.337], [6.465, 2.39, 7.397], [5.992, 4.334, 12.523], [0.392, 6.552, 9.998], [7.149, 9.428, 9.619], [2.244, 1.113, 20.099], [7.622, 8.237, 20.079], [3.912, -0.083, 22.133], [7.404, 1.179, 23.712], [0.547, 4.118, 18.214], [3.746, 5.141, 19.953], [1.913, 2.669, 18.831], [5.65, 2.33, 24.141], [9.292, 9.357, 20.371], [7.416, 5.22, 16.833], [9.15, 3.765, 22.609], [7.191, 3.657, 18.305], [3.911, 5.167, 22.127], [9.157, -0.112, 24.086], [0.4, -0.078, 22.128], [3.906, 6.426, 23.709], [8.993, 3.909, 16.185], [5.88, 4.114, 16.063], [9.159, 7.58, 24.139], [7.407, 7.895, 22.326], [3.909, 7.894, 22.32], [3.626, 3.908, 18.334], [9.208, 3.992, 20.504], [3.905, 1.179, 23.712], [7.458, 8.751, 18.145], [-0.028, 5.525, 19.924], [1.159, 4.966, 15.237], [7.458, 4.952, 19.973], [6.004, 6.723, 16.584], [0.401, 1.18, 23.71], [8.929, 6.687, 20.488], [0.401, 2.646, 22.319], [0.403, 6.43, 23.706], [5.172, 1.282, 19.409], [3.896, 5.67, 13.54], [-0.097, 5.364, 16.719], [5.66, -0.111, 24.083], [3.904, 2.641, 22.317], [2.153, 5.137, 24.071], [9.157, 9.017, 22.612], [7.4, 5.172, 22.128], [2.152, 3.76, 22.606], [7.401, 2.646, 22.321], [0.395, 5.17, 22.126], [3.748, 9.285, 18.45], [5.563, 4.242, 20.453], [1.905, 6.295, 20.024], [9.102, 2.258, 17.417], [2.43, 7.973, 16.518], [2.154, 7.577, 24.137], [6.505, 6.641, 19.347], [3.988, -0.044, 20.087], [0.372, 6.905, 18.044], [5.654, 5.137, 24.085], [2.106, 9.063, 20.46], [5.654, 7.579, 24.142], [5.477, 8.071, 17.948], [5.66, 9.012, 22.614], [7.412, -0.078, 22.13], [2.149, 7.82, 18.686], [0.511, -0.063, 19.951], [5.652, 3.764, 22.611], [-0.081, 1.596, 18.913], [9.152, 2.331, 24.139], [2.154, -0.112, 24.079], [7.406, 6.427, 23.713], [2.153, 2.329, 24.137], [5.67, 9.032, 20.402], [7.45, 1.258, 16.95], [0.406, 7.897, 22.315], [9.15, 5.138, 24.081], [2.157, 9.013, 22.612], [9.43, 8.583, 16.946], [4.021, 5.51, 16.068], [3.968, 6.722, 18.606], [2.21, 3.826, 20.473], [0.433, 2.629, 14.327], [1.004, 9.584, 18.164], [8.88, 6.517, 15.892], [6.632, -0.107, 15.14], [1.731, 6.645, 13.847], [8.794, 5.504, 18.33], [2.975, 1.515, 17.513], [3.78, 3.082, 13.435], [5.138, 9.437, 16.408], [2.809, -0.378, 16.413], [7.673, 6.106, 13.39], [5.484, 2.375, 11.243], [4.814, 1.372, 15.279], [5.385, 2.389, 17.544]]}, "run_times": ["melt and quench of 2 cells with the learned potential PET-MAD, 64 runs (162 atoms): 2,107 to 6,017 s each on 4 vCPUs (AMD EPYC, Intel Xeon).", "r²SCAN relaxation, 128 runs (162 atoms): 150 to 1,161 s each on 16 vCPUs (AMD EPYC, Intel Xeon).", "HSE06 single point, 4 runs (162 atoms): 513 to 1,019 s each on 16 vCPUs (AMD EPYC, Intel Xeon)."]}